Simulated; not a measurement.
{"subject": "A step of wet etching: the Si–C bond of SiF₃–CH₂CH₂SiH₃, attacked in water by HF₂⁻, with 3 further water molecules", "context": "The cluster is a free molecule that stands for one site of SiC or SiCO, with no lattice to hold it. The etchant is met in buffered and dilute HF. Clusters and etchants are crossed systematically, so this needn't be a workable etch, and one step's rate isn't a film's etch rate.", "cluster_smiles": "F[Si:1](F)(F)[CH2:2]C[SiH3]", "etchant_smiles": "[F-:3].F", "numbered_atoms": "1 is the centre, 2 leaves it, and 3 or an atom like it attacks. Protons on N, O, S and halogens are free to move, so the names are of the starting forms.", "total_charge": -1, "method": {"search": "A learned potential (OrbMol-v2), with a correction for the solvent that we fitted to DFT, searched at random for the complexes, intermediates and saddles, with protons passing directly or by way of the other molecules. It kept only paths on which the named etchant breaks the named bond, though a water may bind the centre too, and which leave the cluster's other bonds whole. So an attack by another of the molecules, on another bond or on a capping group may be faster. Most of that search ran on a quicker network that we taught to copy the potential, which then refined the lowest. All structures are closed shells, so no path by way of radicals, or of the solid's own electrons and holes, was searched.", "structures_and_vibrations": "B3LYP-D4 in PySCF, in a C-PCM continuum of water with SMD's radii (but at least 2 Å for metals), then converged the lowest candidates, followed each saddle downhill to both its ends by relaxations in short steps, and gave the vibrations, by differences of its forces. Its basis is def2-SVP on H to F, and def2-TZVP on heavier atoms without the main groups' f functions, with diffuse functions on N, chalcogens and halogens. Every structure, vibration and energy here is from DFT or beyond. ", "energies": "Final energies are single points by PySCF, in the def2-TZVPD basis with density fitting, in SMD's continuum of water at 25 °C, with SMD18's radii for Br and I and at least 2 Å for each metal. Elements past Kr have def2's scalar-relativistic core potentials, and there is no other relativity, no spin–orbit coupling and no counterpoise correction. The second continuum is C-PCM, with 1.2 times the van der Waals radii (1.32 Å for H, and at least 2.4 Å for metals) and no surface tensions. The values in a vacuum are on the same structures. There most ions with two or more negative charges don't bind their last electrons, which only the basis holds in. CCSD(T) is a composite estimate of its basis limit in a vacuum, with ωB97M-V's solvation energy added: Hartree–Fock in quadruple zeta, MP2's correlation extrapolated from triple and quadruple zeta (both by PySCF), and Psi4's DLPNO-CCSD(T) less its local MP2 in triple zeta, with its normal cut-offs, but for a tight one on pairs and looser ones on triples. The bases are jun-cc-pV(n+d)Z for H, B to F and Al to Cl, cc-pwCVnZ for the d block, and aug-cc-pwCVnZ less its highest diffuse shell for the heavier p block, with core potentials from Cu on. The d block's outer cores and the heavier p block's d shells are correlated, and other cores are frozen. On 14 small reactions of ours, the local approximation was 0.014 eV (0.6% of their mean size) from canonical CCSD(T) on average, and at most 0.04 eV (3%), and bound every complex a little too weakly. ωB97M-V was repeated in def2-QZVPPD, as a check of the basis. Psi4 repeated ωB97M-V as a second code, with PCMSolver's IEF-PCM on the same spheres, in the median of five tilings. It began from PySCF's orbitals in a small basis, and took from PySCF SMD's surface tensions and any core potentials' integrals.", "charges_and_bond_orders": "Charges, Wiberg's bond orders (both in intrinsic atomic orbitals) and frontier levels are ωB97M-V's in SMD. Atoms are numbered by their lines in that point's own structure, and angles are in degrees.", "free_energies": "A free energy adds to each method's energy the zero-point and thermal terms of a rigid rotor and harmonic oscillator, with Grimme's free-rotor entropy for soft modes, at 1 mol/L. Each state is the lowest arrangement that was found for it, with no symmetry number or entropy of conformers, so values are for one bond. Changes of conformer and of hydrogen bonds, the moves of protons away from an intermediate's centre or within the reactants' and products' complexes, and a metal's uptake of water are all taken to be fast.", "barriers_and_rates": "The barrier is the largest rise in free energy along the path, from the separate reactants, their complex, or any intermediate that is reached before that rise's top. B3LYP-D4, with estimated thermal terms, judges which minima off the path are so reached. But where such a minimum seemed deep enough to raise the barrier, and its way in lay within about 30 kJ/mol of that top, ωB97M-V at 25 °C settles it for all methods. Every method's barrier is along the path that is lowest by ωB97M-V, which needn't be its own lowest. Rates are Eyring's, with no tunnelling or recrossing. The continuum is that of pure water at 25 °C at every temperature, which is a rough stand-in for a hot or concentrated bath, and its own entropy is counted in the energy. Bringing molecules together costs a gas's entropy here, so a barrier from the separate reactants probably grows too fast with temperature, by roughly 15 kJ/mol in 100 K, and these rates give no reliable activation energy."}, "known_errors": "These calculations missed their check against measurements, in every method. On 31 measured rates of molecules in water, ωB97M-V's barriers are 13 kJ/mol (17%) off on average, which is over a hundredfold in rate. It orders 49 of 53 clearly different pairs of molecules' rates rightly, but its differences are about as far off as the measured ones are large. Against 19 etch rates of Si, Ge and their compounds, each taken as one site's barrier, it's 27 kJ/mol (30%) off, and orders only 16 of 21 clear pairs rightly, so it doesn't predict selectivities. Its 22 activation energies are 30 kJ/mol (51%) too low on average. No molecule tested an oxidation, fluoride's attack on Si, or any bond of Si or Ge but Si–O, and nothing tested HfO₂, ZrO₂, a low-k film or any III–V compound but AlN. In our own tests, three new searches in place of the one, with an earlier and less thorough way of following them up, moved 102 barriers by 4 kJ/mol (6%) on average, 13 of them by over 10, and by at most 26. Converging and vibrating the structures again in a triple-zeta basis on every atom moved 21 smaller cases' barriers by 1.2 kJ/mol (1.4%) on average, and by at most 4. The forces leave out the grid's response. Adding it, on a finer grid, moved 34 structures' free energies by 0.3 kJ/mol on average (0.4% of a typical barrier), and by at most 3.", "separate_reactants": {"about": "The zero of every level is the cluster alone at 1 mol/L, and the etchant together with its waters at 1 mol/L, each in the continuum. The etchant's waters are arranged as in a further search, for forms with fewer hydrogen bonds, whose softer vibrations lower the free energy. ", "cluster": {"centre": "Si2", "centre's_charge": 2.04, "centre's_neighbours": [{"atoms": "Si2–C5", "group": "CH₂(C), which leaves", "length_ang": 1.825, "bond_order": 0.82, "charge": -0.77}, {"atoms": "Si2–F1", "group": "F", "length_ang": 1.599, "bond_order": 0.66, "charge": -0.57, "hydrogen_bonds_accepted": 0, "angle_from_the_leaving_atom": 113}, {"atoms": "Si2–F3", "group": "F", "length_ang": 1.599, "bond_order": 0.66, "charge": -0.57, "hydrogen_bonds_accepted": 0, "angle_from_the_leaving_atom": 114}, {"atoms": "Si2–F4", "group": "F", "length_ang": 1.6, "bond_order": 0.66, "charge": -0.57, "hydrogen_bonds_accepted": 0, "angle_from_the_leaving_atom": 113}], "highest_filled_eV": -10.532, "lowest_empty_eV": 0.855}, "etchant_with_its_waters": {"molecules": "HF₂⁻ + 3 H₂O", "highest_filled_eV": -11.33, "imaginary_modes_counted_as_real_per_cm": ["52i"]}}, "mechanism": "associative: the centre takes a new group, and the bond breaks afterwards", "lowest_path_found": [{"point": "the reactants' complex", "molecules": "Si₂C₂H₇F₃ + HF₂⁻ + 3 H₂O", "free_energy_at_25_C_kJ_per_mol": {"ωB97M-V": 38.6, "PBE0-D3(BJ)": 43.3, "r²SCAN-D4": 35.7, "LC-ωPBE-D3(BJ)": 46.7, "ωB97M-V in C-PCM": 39.5}, "energy_without_thermal_terms_by_ωB97M-V_kJ_per_mol": -31.1, "centre": "Si2", "centre's_charge": 1.99, "centre's_neighbours": [{"atoms": "Si2–C5", "group": "CH₂(C), which leaves", "length_ang": 1.839, "bond_order": 0.81, "charge": -0.74}, {"atoms": "Si2–F1", "group": "F", "length_ang": 1.603, "bond_order": 0.65, "charge": -0.57, "hydrogen_bonds_accepted": 0, "angle_from_the_leaving_atom": 119}, {"atoms": "Si2–F3", "group": "F", "length_ang": 1.627, "bond_order": 0.61, "charge": -0.6, "hydrogen_bonds_accepted": 0, "angle_from_the_leaving_atom": 105}, {"atoms": "Si2–F4", "group": "F", "length_ang": 1.604, "bond_order": 0.65, "charge": -0.57, "hydrogen_bonds_accepted": 0, "angle_from_the_leaving_atom": 119}], "imaginary_modes_counted_as_real_per_cm": ["44i"]}, {"point": "saddle 1", "what": "Between the two ends of its descents, Si2–F8 forms.", "unstable_mode_per_cm": "125i", "that_mode_mostly_changes": ["Si2–F8"], "free_energy_at_25_C_kJ_per_mol": {"ωB97M-V": 38.8, "PBE0-D3(BJ)": 44.6, "r²SCAN-D4": 37.1, "LC-ωPBE-D3(BJ)": 47.7, "ωB97M-V in C-PCM": 39.4}, "energy_without_thermal_terms_by_ωB97M-V_kJ_per_mol": -33.4, "centre": "Si2", "centre's_charge": 1.97, "centre's_neighbours": [{"atoms": "Si2–C5", "group": "CH₂(C), which leaves", "length_ang": 1.845, "bond_order": 0.8, "charge": -0.74}, {"atoms": "Si2–F1", "group": "F", "length_ang": 1.608, "bond_order": 0.65, "charge": -0.57, "hydrogen_bonds_accepted": 0, "angle_from_the_leaving_atom": 120}, {"atoms": "Si2–F3", "group": "F", "length_ang": 1.638, "bond_order": 0.59, "charge": -0.61, "hydrogen_bonds_accepted": 0, "angle_from_the_leaving_atom": 103}, {"atoms": "Si2–F4", "group": "F", "length_ang": 1.609, "bond_order": 0.64, "charge": -0.58, "hydrogen_bonds_accepted": 0, "angle_from_the_leaving_atom": 120}, {"atoms": "Si2–F8", "group": "F", "length_ang": 2.311, "bond_order": 0.18, "charge": -0.59, "hydrogen_bonds_accepted": 3, "angle_from_the_leaving_atom": 84}], "other_imaginary_modes_counted_as_real_per_cm": ["19i"]}, {"point": "intermediate 1", "what": "an adduct", "molecules": "Si₂C₂H₇F₄⁻ + HF + 3 H₂O", "free_energy_at_25_C_kJ_per_mol": {"ωB97M-V": 11.3, "PBE0-D3(BJ)": 14.8, "r²SCAN-D4": 5.5, "LC-ωPBE-D3(BJ)": 18.4, "ωB97M-V in C-PCM": 9.7}, "energy_without_thermal_terms_by_ωB97M-V_kJ_per_mol": -65.9, "centre": "Si2", "centre's_charge": 1.96, "centre's_neighbours": [{"atoms": "Si2–C5", "group": "CH₂(C), which leaves", "length_ang": 1.87, "bond_order": 0.75, "charge": -0.74}, {"atoms": "Si2–F1", "group": "F", "length_ang": 1.658, "bond_order": 0.58, "charge": -0.59, "hydrogen_bonds_accepted": 1, "angle_from_the_leaving_atom": 120}, {"atoms": "Si2–F3", "group": "F", "length_ang": 1.708, "bond_order": 0.51, "charge": -0.66, "hydrogen_bonds_accepted": 0, "angle_from_the_leaving_atom": 94}, {"atoms": "Si2–F4", "group": "F", "length_ang": 1.644, "bond_order": 0.61, "charge": -0.6, "hydrogen_bonds_accepted": 0, "angle_from_the_leaving_atom": 123}, {"atoms": "Si2–F8", "group": "F", "length_ang": 1.75, "bond_order": 0.46, "charge": -0.63, "hydrogen_bonds_accepted": 1, "angle_from_the_leaving_atom": 93}], "imaginary_modes_counted_as_real_per_cm": ["1i"]}, {"point": "saddle 2", "what": "Between the two ends of its descents, Si2–F8 forms and H21 moves from F8 to O11.", "unstable_mode_per_cm": "211i", "that_mode_mostly_changes": ["O11–H21", "F8–H21", "Si2–F8"], "free_energy_at_25_C_kJ_per_mol": {"ωB97M-V": 42.2, "PBE0-D3(BJ)": 52.9, "r²SCAN-D4": 33.4, "LC-ωPBE-D3(BJ)": 54.0, "ωB97M-V in C-PCM": 42.2}, "energy_without_thermal_terms_by_ωB97M-V_kJ_per_mol": -38.2, "centre": "Si2", "centre's_charge": 1.91, "centre's_neighbours": [{"atoms": "Si2–C5", "group": "CH₂(C), which leaves", "length_ang": 1.89, "bond_order": 0.71, "charge": -0.73}, {"atoms": "Si2–F1", "group": "F", "length_ang": 1.687, "bond_order": 0.53, "charge": -0.64, "hydrogen_bonds_accepted": 0, "angle_from_the_leaving_atom": 98}, {"atoms": "Si2–F3", "group": "F", "length_ang": 1.711, "bond_order": 0.5, "charge": -0.61, "hydrogen_bonds_accepted": 1, "angle_from_the_leaving_atom": 101}, {"atoms": "Si2–F4", "group": "F", "length_ang": 1.69, "bond_order": 0.53, "charge": -0.64, "hydrogen_bonds_accepted": 0, "angle_from_the_leaving_atom": 100}, {"atoms": "Si2–F8", "group": "F", "length_ang": 2.226, "bond_order": 0.21, "charge": -0.56, "hydrogen_bonds_accepted": 1, "angle_from_the_leaving_atom": 178}, {"atoms": "Si2–F9", "group": "F", "length_ang": 1.72, "bond_order": 0.49, "charge": -0.61, "hydrogen_bonds_accepted": 1, "angle_from_the_leaving_atom": 99}], "other_changing_bonds": [{"atoms": "F8–H21", "length_ang": 1.141, "bond_order": 0.41}, {"atoms": "O11–H21", "length_ang": 1.211, "bond_order": 0.42}]}, {"point": "intermediate 2", "what": "an adduct", "molecules": "Si₂C₂H₇F₅²⁻ + H₃O⁺ + 2 H₂O", "free_energy_at_25_C_kJ_per_mol": {"ωB97M-V": 35.2, "PBE0-D3(BJ)": 46.5, "r²SCAN-D4": 25.9, "LC-ωPBE-D3(BJ)": 47.1, "ωB97M-V in C-PCM": 40.7}, "energy_without_thermal_terms_by_ωB97M-V_kJ_per_mol": -53.8, "centre": "Si2", "centre's_charge": 1.9, "centre's_neighbours": [{"atoms": "Si2–C5", "group": "CH₂(C), which leaves", "length_ang": 1.923, "bond_order": 0.68, "charge": -0.71}, {"atoms": "Si2–F1", "group": "F", "length_ang": 1.717, "bond_order": 0.5, "charge": -0.66, "hydrogen_bonds_accepted": 0, "angle_from_the_leaving_atom": 96}, {"atoms": "Si2–F3", "group": "F", "length_ang": 1.807, "bond_order": 0.41, "charge": -0.6, "hydrogen_bonds_accepted": 1, "angle_from_the_leaving_atom": 90}, {"atoms": "Si2–F4", "group": "F", "length_ang": 1.761, "bond_order": 0.47, "charge": -0.61, "hydrogen_bonds_accepted": 1, "angle_from_the_leaving_atom": 176}, {"atoms": "Si2–F8", "group": "F", "length_ang": 1.755, "bond_order": 0.45, "charge": -0.62, "hydrogen_bonds_accepted": 1, "angle_from_the_leaving_atom": 95}, {"atoms": "Si2–F9", "group": "F", "length_ang": 1.72, "bond_order": 0.49, "charge": -0.67, "hydrogen_bonds_accepted": 0, "angle_from_the_leaving_atom": 93}]}, {"point": "saddle 3", "what": "Between the two ends of its descents, Si2–C5 breaks and H22 moves from O10 to C5.", "unstable_mode_per_cm": "1262i", "that_mode_mostly_changes": ["O10–H22", "C5–H22"], "free_energy_at_25_C_kJ_per_mol": {"ωB97M-V": 114.6, "PBE0-D3(BJ)": 122.0, "r²SCAN-D4": 96.3, "LC-ωPBE-D3(BJ)": 125.9, "ωB97M-V in C-PCM": 116.1}, "energy_without_thermal_terms_by_ωB97M-V_kJ_per_mol": 35.1, "centre": "Si2", "centre's_charge": 1.96, "centre's_neighbours": [{"atoms": "Si2–C5", "group": "CH₂(C), which leaves", "length_ang": 2.211, "bond_order": 0.38, "charge": -0.73}, {"atoms": "Si2–F1", "group": "F", "length_ang": 1.694, "bond_order": 0.53, "charge": -0.65, "hydrogen_bonds_accepted": 0, "angle_from_the_leaving_atom": 176}, {"atoms": "Si2–F3", "group": "F", "length_ang": 1.72, "bond_order": 0.48, "charge": -0.61, "hydrogen_bonds_accepted": 1, "angle_from_the_leaving_atom": 92}, {"atoms": "Si2–F4", "group": "F", "length_ang": 1.712, "bond_order": 0.49, "charge": -0.64, "hydrogen_bonds_accepted": 0, "angle_from_the_leaving_atom": 93}, {"atoms": "Si2–F8", "group": "F", "length_ang": 1.697, "bond_order": 0.51, "charge": -0.65, "hydrogen_bonds_accepted": 0, "angle_from_the_leaving_atom": 87}, {"atoms": "Si2–F9", "group": "F", "length_ang": 1.693, "bond_order": 0.51, "charge": -0.65, "hydrogen_bonds_accepted": 0, "angle_from_the_leaving_atom": 85}], "other_changing_bonds": [{"atoms": "C5–H22", "length_ang": 1.421, "bond_order": 0.35}, {"atoms": "O10–H22", "length_ang": 1.209, "bond_order": 0.43}]}, {"point": "the products' complex", "molecules": "SiHOF₄⁻ + SiC₂H₈ + HF + 2 H₂O", "free_energy_at_25_C_kJ_per_mol": {"ωB97M-V": -89.8, "PBE0-D3(BJ)": -79.4, "r²SCAN-D4": -97.5, "LC-ωPBE-D3(BJ)": -80.5, "ωB97M-V in C-PCM": -97.5}, "energy_without_thermal_terms_by_ωB97M-V_kJ_per_mol": -167.5, "centre": "Si2", "centre's_charge": 2.05, "centre's_neighbours": [{"atoms": "Si2–C5", "group": "CH₃(C), which leaves", "length_ang": 4.761, "bond_order": 0, "charge": -0.47}, {"atoms": "Si2–F1", "group": "F", "length_ang": 1.692, "bond_order": 0.52, "charge": -0.65, "hydrogen_bonds_accepted": 0}, {"atoms": "Si2–F3", "group": "F", "length_ang": 1.637, "bond_order": 0.6, "charge": -0.6, "hydrogen_bonds_accepted": 0}, {"atoms": "Si2–F4", "group": "F", "length_ang": 1.636, "bond_order": 0.59, "charge": -0.6, "hydrogen_bonds_accepted": 0}, {"atoms": "Si2–F8", "group": "F", "length_ang": 1.685, "bond_order": 0.52, "charge": -0.65, "hydrogen_bonds_accepted": 0}, {"atoms": "Si2–O10", "group": "OH", "length_ang": 1.667, "bond_order": 0.67, "charge": -0.84, "hydrogen_bonds_accepted": 1}]}], "barrier": {"at_25_C_kJ_per_mol": {"ωB97M-V": 114.6, "PBE0-D3(BJ)": 122.0, "r²SCAN-D4": 96.3, "LC-ωPBE-D3(BJ)": 125.9, "ωB97M-V in C-PCM": 116.1}, "range_over_the_methods_kJ_per_mol": 29.6, "that_range_as_percent_of_ωB97M-V's_barrier": 26, "by_ωB97M-V_it_runs": "from the separate reactants to saddle 3", "its_parts_by_ωB97M-V_kJ_per_mol": {"energy_in_a_vacuum": 56.5, "the_continuum": -21.5, "zero_point_energy": 8.9, "thermal_enthalpy": -8.9, "minus_T_times_entropy": 79.6}, "the_same_rise_by_the_structures'_B3LYP-D4_kJ_per_mol": 142.3, "the_same_rise_in_repeats_kJ_per_mol": {"ωB97M-V/def2-QZVPPD": 118.8, "ωB97M-V by Psi4": 113.6}}, "rates": [{"celsius": 25, "barrier_by_ωB97M-V_kJ_per_mol": 114.6, "log10_of_the_rate_per_second_with_1_mol_per_L_of_etchant": {"ωB97M-V": -7.3, "PBE0-D3(BJ)": -8.6, "r²SCAN-D4": -4.1, "LC-ωPBE-D3(BJ)": -9.3, "ωB97M-V in C-PCM": -7.5}, "log10_of_the_dilute_rate_constant_from_the_separate_reactants_by_ωB97M-V_L_per_mol_s": -7.3}, {"celsius": 80, "barrier_by_ωB97M-V_kJ_per_mol": 128.1, "log10_of_the_rate_per_second_with_1_mol_per_L_of_etchant": {"ωB97M-V": -6.1, "PBE0-D3(BJ)": -7.2, "r²SCAN-D4": -3.4, "LC-ωPBE-D3(BJ)": -7.7, "ωB97M-V in C-PCM": -6.3}}], "net_reaction": {"about": "That bond's reaction with the neutral reagent, between separate molecules in the continuum with no explicit water, each at 1 mol/L but for water, which is pure. Against eight measured equilibria, ωB97M-V's net reactions are 28 kJ/mol (109%) too favourable for the four in which HF replaces a borate's OH, and 6 (47%) off on average for the rest. Against the NBS tables (Wagman et al., J. Phys. Chem. Ref. Data 11, Suppl. 2, 1982), ωB97M-V in SMD hydrates a lone HF 14 kJ/mol (43%) too weakly, and a water 4 kJ/mol (16%) too strongly, which by itself makes the side with HF too high.", "smiles": "F + F[Si](F)(F)CC[SiH3] >> CC[SiH3] + F[Si](F)(F)F", "free_energy_at_25_C_kJ_per_mol": {"ωB97M-V": -104.4, "PBE0-D3(BJ)": -98.1, "r²SCAN-D4": -112.9, "LC-ωPBE-D3(BJ)": -96.1, "CCSD(T)": -110.4, "ωB97M-V in C-PCM": -109.4}, "energy_without_thermal_terms_by_ωB97M-V_kJ_per_mol": -99.5}, "other_saddles_or_held_points": {"about": "These are the structures' own B3LYP-D4 energies, with no thermal terms, above the reactants' complex. None is on the paths above.", "list": [{"between": ["intermediate 1", "an adduct"], "is_a_saddle": true, "energy_kJ_per_mol": -3.8, "changing_bonds_ang": ["Si–O 2.48"]}, {"between": ["the products' complex", "intermediate 1"], "is_a_saddle": true, "energy_kJ_per_mol": 117.0, "changing_bonds_ang": ["Si–C 2.15", "Si–O 1.90", "C–H 1.42", "O–H 1.22"]}, {"between": ["the products' complex", "an adduct"], "is_a_saddle": true, "energy_kJ_per_mol": 120.4, "changing_bonds_ang": ["Si–C 2.19", "C–H 1.42", "O–H 1.22"]}]}, "starts_in_the_search": 7948, "series": ["SiF₃ bound to a bridging C, in which what changes is the group that leaves", "SiF₃–CH₂CH₂SiH₃ with each etchant"], "structures_ang": {"the separate cluster": ["F 0.059 -1.820 2.422", "Si 0.938 -0.571 1.947", "F 1.244 0.261 3.278", "F 2.342 -1.196 1.503", "C 0.139 0.411 0.633", "C -0.160 -0.407 -0.647", "Si -0.964 0.615 -2.005", "H -0.785 0.840 1.060", "H 0.802 1.268 0.416", "H -0.828 -1.255 -0.419", "H 0.766 -0.844 -1.056", "H -1.222 -0.224 -3.205", "H -0.077 1.743 -2.395", "H -2.255 1.181 -1.533"], "the reactants' complex": ["F -1.290 -1.008 2.800", "Si -1.803 -0.815 1.293", "F -2.913 -2.004 1.229", "F -2.782 0.450 1.182", "C -0.652 -1.164 -0.097", "C -1.209 -0.678 -1.458", "Si -0.104 -1.129 -2.906", "F -0.311 1.123 1.638", "F -1.059 2.423 3.454", "O 2.174 0.224 1.917", "O 0.517 2.482 -0.562", "O 2.931 0.976 -0.627", "H 0.333 -0.724 0.104", "H -0.515 -2.260 -0.107", "H -2.209 -1.103 -1.651", "H -1.335 0.418 -1.453", "H 1.266 -0.582 -2.710", "H 0.011 -2.607 -3.030", "H -0.650 -0.590 -4.179", "H -0.741 1.865 2.675", "H 2.123 -0.734 2.050", "H 1.233 0.525 1.868", "H 0.141 2.026 0.222", "H 1.375 2.025 -0.694", "H 2.752 0.238 -1.231", "H 2.720 0.624 0.272"], "saddle 1": ["F -1.298 -1.006 2.820", "Si -1.776 -0.766 1.304", "F -2.900 -1.955 1.230", "F -2.787 0.479 1.182", "C -0.651 -1.175 -0.100", "C -1.202 -0.673 -1.458", "Si -0.104 -1.135 -2.909", "F -0.358 1.031 1.622", "F -1.017 2.439 3.415", "O 2.177 0.229 1.921", "O 0.492 2.478 -0.541", "O 2.925 1.013 -0.616", "H 0.354 -0.775 0.085", "H -0.561 -2.275 -0.109", "H -2.209 -1.082 -1.650", "H -1.309 0.424 -1.452", "H 1.269 -0.594 -2.718", "H 0.004 -2.614 -3.033", "H -0.649 -0.595 -4.182", "H -0.743 1.845 2.660", "H 2.166 -0.729 2.062", "H 1.227 0.489 1.864", "H 0.105 1.991 0.217", "H 1.357 2.033 -0.671", "H 2.766 0.275 -1.225", "H 2.722 0.650 0.281"], "intermediate 1": ["F -2.161 -1.408 0.430", "Si -2.582 0.139 0.007", "F -3.259 -0.493 -1.428", "F -4.073 0.662 0.459", "C -1.352 1.232 -0.881", "C -0.055 0.449 -1.211", "Si 1.255 1.487 -2.057", "F -2.014 0.627 1.589", "F 2.272 0.663 1.643", "O 2.580 -1.683 0.169", "O 0.294 -0.198 2.689", "O 0.260 -2.582 1.407", "H -1.111 2.108 -0.258", "H -1.806 1.612 -1.811", "H 0.394 0.036 -0.294", "H -0.275 -0.419 -1.857", "H 0.754 2.023 -3.352", "H 2.481 0.688 -2.333", "H 1.640 2.646 -1.207", "H 1.397 0.333 2.101", "H 2.566 -0.796 0.586", "H 2.529 -1.510 -0.784", "H -0.527 0.201 2.318", "H 0.276 -1.132 2.344", "H -0.522 -2.337 0.882", "H 1.040 -2.346 0.850"], "saddle 2": ["F -2.747 0.709 0.736", "Si -1.275 0.051 0.240", "F 0.014 -0.459 -0.762", "F -2.049 -1.412 -0.099", "C -0.570 -0.337 1.950", "C 0.838 -0.968 2.011", "Si 1.423 -1.315 3.755", "F -2.155 0.562 -1.740", "F -0.666 1.649 0.065", "O 0.758 -1.035 -3.298", "O -0.700 1.200 -3.473", "O 0.698 2.850 -1.928", "H -1.292 -0.998 2.461", "H -0.577 0.602 2.534", "H 1.582 -0.312 1.526", "H 0.866 -1.916 1.446", "H 2.780 -1.930 3.781", "H 1.480 -0.061 4.557", "H 0.492 -2.247 4.453", "H -0.101 1.869 -3.027", "H -1.460 0.874 -2.589", "H 0.336 -1.834 -3.649", "H -0.133 0.388 -3.598", "H 0.513 -1.009 -2.348", "H 0.300 2.435 -1.129", "H 1.645 2.647 -1.876"], "intermediate 2": ["F 2.081 -2.041 0.759", "Si 0.602 -1.517 0.063", "F -0.868 -1.005 -0.854", "F 1.202 -2.072 -1.497", "C -0.178 -0.876 1.700", "C -0.316 0.649 1.896", "Si -1.208 1.119 3.471", "F 1.354 0.015 -0.346", "F -0.088 -3.081 0.253", "O -0.761 0.604 -2.766", "O 0.541 2.307 -1.364", "O 1.177 -0.711 -3.764", "H -1.180 -1.336 1.778", "H 0.396 -1.298 2.546", "H 0.673 1.138 1.905", "H -0.863 1.105 1.051", "H -0.502 0.584 4.670", "H -2.591 0.563 3.491", "H -1.321 2.597 3.645", "H 0.887 1.544 -0.839", "H -0.012 0.139 -3.304", "H -0.907 -0.049 -1.996", "H -0.015 2.813 -0.750", "H -0.313 1.404 -2.302", "H 0.954 -1.311 -4.492", "H 1.255 -1.283 -2.957"], "saddle 3": ["F 1.175 -2.092 3.073", "Si 0.608 -1.683 1.530", "F 0.342 -0.064 2.046", "F -0.992 -2.079 1.993", "C 0.023 -1.182 -0.543", "C 0.472 0.145 -1.191", "Si 0.804 -0.002 -3.028", "F 0.823 -3.275 0.983", "F 2.167 -1.252 1.029", "O -2.087 -0.191 0.594", "O -1.848 2.397 0.783", "O 0.802 2.500 1.420", "H -0.842 -1.612 -1.088", "H 0.784 -1.945 -0.742", "H -0.283 0.938 -1.048", "H 1.389 0.514 -0.705", "H 1.235 1.292 -3.628", "H 1.872 -1.005 -3.294", "H -0.419 -0.451 -3.751", "H -2.026 2.817 -0.073", "H -2.220 -0.548 1.491", "H -1.046 -0.711 0.267", "H -0.884 2.554 0.960", "H -1.990 0.818 0.673", "H 0.783 1.538 1.620", "H 1.357 2.577 0.630"], "the products' complex": ["F 0.172 -0.168 3.042", "Si 0.897 1.162 2.289", "F 1.908 1.325 3.566", "F -0.519 1.976 2.380", "C -1.457 -0.759 -1.376", "C -2.115 0.103 -0.288", "Si -2.052 1.943 -0.643", "F 1.615 2.495 1.551", "F 2.401 0.663 -1.124", "O 1.301 0.228 0.968", "O 0.912 -2.376 0.670", "O 2.116 -2.040 -1.784", "H -1.947 -0.619 -2.353", "H -1.513 -1.832 -1.128", "H -3.176 -0.176 -0.164", "H -1.638 -0.078 0.689", "H -2.722 2.234 -1.943", "H -0.652 2.431 -0.749", "H -2.750 2.731 0.407", "H 2.984 -2.462 -1.875", "H 1.075 -0.747 0.970", "H 1.941 0.539 -0.221", "H -0.020 -2.600 0.525", "H 1.320 -2.381 -0.231", "H -0.392 -0.506 -1.502", "H 2.309 -1.086 -1.674"]}, "run_times": ["search by a learned potential (OrbMol-v2) plus a model of solvation (26 atoms): 718 s on 32 vCPUs (Intel Xeon).", "convergence of saddles, with the descents to their ends, by B3LYP-D4 in C-PCM water, in PySCF, 6 runs (26 atoms): 413 to 841 s each on 8 vCPUs (AMD EPYC, Intel Xeon).", "relaxation of the lowest candidates by B3LYP-D4 in C-PCM water, in PySCF, 5 runs (26 atoms): 118 to 450 s each on 8 vCPUs (AMD EPYC, Intel Xeon).", "vibrations by B3LYP-D4 in C-PCM water, in PySCF, 8 runs (14 to 26 atoms): 145 to 1,534 s each on 16 vCPUs (AMD EPYC, Intel Xeon).", "def2-TZVPD single points in PySCF, in four functionals in SMD water, and in ωB97M-V also in C-PCM and a vacuum, 14 runs (2 to 26 atoms): 11 to 1,249 s each on 4 vCPUs (AMD EPYC, Intel Xeon).", "search by a learned potential (OrbMol-v2) plus a model of solvation, 3 runs (11 to 14 atoms): 21 to 333 s each on 16 vCPUs (AMD EPYC).", "relaxation of the lowest candidates by B3LYP-D4 in C-PCM water, in PySCF, 5 runs (2 to 14 atoms): 12 to 105 s each on 4 vCPUs (AMD EPYC, Intel Xeon).", "vibrations by B3LYP-D4 in C-PCM water, in PySCF, 4 runs (2 to 12 atoms): 7 to 189 s each on 4 vCPUs (AMD EPYC).", "search by a learned potential (OrbMol-v2) plus a model of solvation, 2 runs (2 to 5 atoms): 11 to 22 s each on 4 vCPUs (AMD EPYC, Intel Xeon).", "ωB97M-V/def2-QZVPPD single point in SMD water, in PySCF, 7 runs (26 atoms): 250 to 348 s each on 16 vCPUs (AMD EPYC, Intel Xeon).", "ωB97M-V/def2-QZVPPD single point in SMD water, in PySCF, 2 runs (12 to 14 atoms): 67 to 131 s each on 4 vCPUs (AMD EPYC, Intel Xeon)."]}